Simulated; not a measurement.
{"formula": "MnS2", "space_group": "Pca2_1", "property": "relaxed structure and ground state", "method": {"name": "revPBE+D3", "program": "dft", "in_general": "The crystal is relaxed with density functional theory in a plane-wave PAW code, using revPBE+D3, with spin. That is revPBE, a GGA functional, with the D3(BJ) correction for dispersion forces. DFT starts from a learned potential's guess (PET-MAD or PET-OMat) where that lies near the starting structure, and from the starting structure too where the guess goes far. A few collinear magnetic orders are tried wherever a moment survives, and the relaxation keeps the starting symmetry unless such an order lowers it. All this is at 0 K, for perfectly ordered crystals, without zero-point energy, spin–orbit coupling or a Hubbard U.", "caveats": ["The ground state's runs didn't search the filling of the open d or f shell, so a state of lower energy, perhaps with a gap, may have been missed."]}, "caution": "Some of these results are doubtful; see the notes after them.", "structure": {"cell": {"a": 5.538, "b": 5.52, "c": 5.829}, "sites": [["Mn", "4a", 0.0272, 0.2409, 0], ["S", "4a", 0.1032, 0.1306, 0.3669], ["S", "4a", 0.1508, 0.6156, 0.0692]], "relaxed_in": "revPBE+D3", "starting_structure": "a measured one from the Crystallography Open Database", "before_relaxation": {"space_group": "Pa-3", "cell": {"a": 6.097}, "sites": [["Mn", "4a", 0, 0, 0], ["S", "8c", 0.4012, 0.4012, 0.4012]]}}, "values": {"volume_Å3_per_atom": 14.85, "density_g_per_cm3": 4.44, "formation_energy_eV_per_atom": -0.701, "band_gap_eV": 0.0, "magnetic_order": "antiferromagnetic", "net_spin_moment_μB_per_formula_unit": 0.0, "largest_atomic_spin_moment_μB": 1.34}, "measured": ["The calculation began from the structure of COD 9008044 (Zeitschrift fur Kristallographie 89 182 1934)."], "notes_on_the_results": {"notes": ["Relaxed MnS₂: space group Pca2_1, 12 atoms in the primitive cell, 14.85 Å³ per atom, 4.44 g/cm³", "The crystal began in space group Pa-3 with 12 atoms in the primitive cell, and lost some of that symmetry.", "Neighbours: Mn has 6 S (5 at 2.22 to 2.31 and 1 at 2.81 Å) [MnS₆ octahedron, uneven bonds, angles 75 to 98°]. S1 has 3 Mn (1 at 2.26, 1 at 2.27 and 1 at 2.31 Å) and 1 S at 2.31 Å. S2 has 3 Mn (1 at 2.22, 1 at 2.27 and 1 at 2.81 Å) and 1 S at 2.31 Å. The shortest Mn–Mn distance is 3.82 Å.", "Formation energy: −0.701 eV per atom, from antiferromagnetic γ-Mn (space group I4/mmm, not its usual form) and orthorhombic S₈ (space group Fddd).", "D3's coefficients for Mn aren't steady in this crystal. As its lengths go from 85% to 102%, their change moves D3's energy by 318 meV per atom, by the program s-dftd3. In our tests of HSE06+D3, crystals in which it moved by over 8 meV per atom typically came out 2% larger in volume than in r²SCAN+rVV10, and others 3% smaller. So this cell and its energy may be false.", "Magnetism: antiferromagnetic, with no net moment. Spins are parallel out to 3.96 Å, and opposed in all of the Mn–Mn pairs at 3.98 Å and in all at 4.10 Å. The spins form (010) layers 2.7 to 2.9 Å apart, two up and two down. The moments within atomic spheres, whose radii are about 0.4 of each atom's shortest bond and so grow with it, are Mn ±1.34, S1 ±0.05, S2 ±0.04 μB.", "This is the lowest state found from 18 collinear starts. On the structure to which parallel spins first relaxed, rougher runs with fewer k-points give the states these energies in meV per Mn, by the share of Mn–Mn pairs that are opposed: 2/3 at 4.11 Å and 1/3 at 5.81 Å (3.2 μB on Mn), −82; 2/3 at 4.11 Å and none at 5.81 Å (3.2 μB on Mn), −74; half at 4.11 Å and none at 5.81 Å (3.1 μB on Mn), −36; half at 4.11 Å and 2/3 at 5.81 Å (3.2 μB on Mn), −36; parallel, 0; this order (1/3 at 4.11 Å and 1/3 at 5.81 Å), +0.1. With each relaxed and with the full k-points, this state lies 15.0 meV per Mn below parallel spins. The order that is lowest in the list ends 124 meV per Mn above this one. The list leaves out further states, from −35 up.", "This order ends lower than in the list, after a relaxation that strains the crystal by up to 5.1% and shifts atoms by up to 0.29 Å.", "Parallel spins gain 233 meV per Mn by a distortion that changes the crystal's symmetry, to which an opposed order led, and the comparison allows for that.", "The list is from before parallel spins gained 233 meV per Mn, so its differences hold much of that gain, and aren't couplings of the spins.", "Band gap (revPBE+D3): none, so it is a metal. The density of states at the Fermi level, averaged over about 0.1 eV, is 0.45 per eV per atom."], "on_the_method": {"caveats": ["D3's coefficients for Mn aren't steady in this crystal. As its lengths go from 85% to 102%, their change moves D3's energy by 318 meV per atom, by the program s-dftd3. In our tests of HSE06+D3, crystals in which it moved by over 8 meV per atom typically came out 2% larger in volume than in r²SCAN+rVV10, and others 3% smaller. So this cell and its energy may be false.", "D3's coefficients change steeply with this crystal's size, which may have given it a false cell, energy, modulus or magnetic order."]}}, "run_times": {"this_calculation": ["The learned potential PET-OMat, first guess at the structure, which DFT may not use (12 atoms): 10 s on 4 vCPUs (Intel Xeon).", "revPBE+D3 single point, 22 runs: from 1 s (12 atoms, 54 k-points, light settings) to 42 s (24 atoms, 64 k-points, spin-polarised, light settings) on 4 vCPUs, summing to 5.2 min.", "revPBE+D3 single point, 9 runs (spin-polarised): from 3 s (24 atoms, 4×4×4 k-mesh, light settings) to 57 s (24 atoms, 64 k-points, light settings) on 16 vCPUs, summing to 4.2 min.", "revPBE+D3 relaxation, 9 runs (spin-polarised): from 47 s (24 atoms, 100 k-points, 4 steps) to 9.7 min (24 atoms, 120 k-points, 23 steps) on 16 vCPUs, summing to 41 min.", "revPBE+D3 relaxation, unconverged (24 atoms, 100 k-points, spin-polarised, 40 steps): 13 min on 16 vCPUs (AMD EPYC).", "revPBE+D3 single point with band energies (24 atoms, 252 k-points, bands at 133 k-points, spin-polarised): 3.6 min on 16 vCPUs (Intel Xeon).", "s-dftd3, D3 dispersion energies at several volumes (24 atoms): 1 s on 4 vCPUs (AMD EPYC).", "Together these used 17 vCPU-hours."]}}